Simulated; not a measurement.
{"material": "amorphous SiO₂/largely crystalline HfO₂ with an oxide layer of Gd, at 10.9×10¹⁴ cations/cm²", "family": "thinner and thicker dipole layers between amorphous silica and largely crystalline hafnia", "design": {"dopant": "Gd", "codopant": null, "share": 50, "cations": 12}, "added_cations_1e14_per_cm2": {"Gd": 10.88}, "method": "Learned potentials made this structure. NEP89 quenched the two films, and PET-MAD relaxed them, and then, with every mass set to 25 u, melted the middle of the stack at 5000 K, held it at 3200 K for 4.5 ps, cooled it to 1400 K in 9 ps and then to 100 K, and relaxed it. r²SCAN in VASP at 420 eV (PAW, Γ point, dipole correction) then relaxed it for up to 12 steps, towards 0.12 eV/Å. Atoms tagged 0 stayed where the potentials put them, and those tagged 2 moved as one body. A threshold shift is the vacuum step of a blank, which is the same stack with a layer of HfO₂, less this stack's. The learned potential is poor for open 4f shells, so it melted Y in place of Gd, and only the DFT relaxation tells the two apart. There Gd is trivalent, with its 4f electrons held in the core, so their levels are left out of the gap. Our DFT code has no PAW file of Eu, Gd or Yb with 4f in the core, so VASP calculated these cells. The undoped ones are our DFT code's. The blank's layer has as many cations as this one. What HSE06 adds to the blank is taken from a blank with eight. No cell was tested for whether bonds still join the silica to the hafnia.", "check_against_measurements": "At this dose the method failed its check. With La, Al and Y, mean shifts from the blank were 0.37 V off, where predicting no shift gives 0.29, though the three came out in the measured order. From the stack with no layer, which wasn't the check's zero, they were 0.20 V off. The measured values were interpolated or scaled from other doses, and the other elements and quantities are unchecked at this one. Measured with Gd alone, in other stacks: about −0.35 V from a cap of unknown dose, though +0.11 V without the gate's silicon overlayer (Caraveo-Frescas et al., Applied Physics Letters, 2012).", "limits": "There is no silicon channel, gate metal or fixed charge, and the layer was put at the interface by hand. The potentials have no explicit long-range electrostatics. PET-MAD's energies favour large dipoles more than r²SCAN's do, so it probably exaggerates differences between layers. The slab's free faces can set its gap. The melt's height is fixed by an assumed volume for each oxide, which the added thickness mostly repeats.", "note": "This is one small glass. Its step scatters from glass to glass by 0.6 to 1.2 V, depending on the layer, so only the mean of many is a prediction. A state's shares are of its weight inside VASP's PAW spheres, and another division would give other shares.", "zero_of_the_shifts": "The blank only adds HfO₂ to HfO₂, which should shift nothing, yet its vacuum step lies 0.41 ± 0.05 V from that of the stack with no layer, for an unknown cause. So the zero of these shifts is unsure by about that much, and those from the blank were mostly more negative than the measured ones.", "threshold_shift_of_all_cells_V": {"mean": -0.701, "standard_error": 0.078, "cells": 128, "mean_from_the_stack_with_no_layer": -0.291}, "r2SCAN": {"vacuum_step_hafnia_less_silica_eV": -0.492, "slab_gap_eV": 4.129, "highest_filled_state_shares": {"Si": 0.0, "O": 0.94, "Hf": 0.06, "Gd": 0.0}, "lowest_empty_state_shares": {"Si": 0.0, "O": 0.15, "Hf": 0.83, "Gd": 0.01}, "threshold_shift_V": -1.27, "largest_force_left_eV_per_angstrom": 0.156, "dopants": {"Gd": {"effective_coordination_number": 5.25, "oxygen_bond_angstrom": 2.3, "share_of_its_oxygens_on_Si": 0.47, "share_of_its_oxygens_on_Hf": 0.58}}, "Si_O_Si_bridges": 38, "oxygens_on_one_Si": 20, "O_O_bonds": 0}, "structure_from_the_learned_potentials": {"cell_angstrom": [10.5, 10.5, 31.0], "elements": "Si O O Si O O O O O O O O O O Si O O O O Si O Si O Si O O O Si O O Si O Si Si O O O O O Si O O Si Si Si Si Si O O O O O O Si Si O O O Si Si Si Si O O O O O O Si Si O O O O Hf O O Hf Hf O O Hf O O O O O Hf Hf O O Hf Hf O O Hf O O O O O Hf O O O Hf Hf Hf O O Hf O O O Hf O O O O O O O O Hf O Hf Hf Hf Hf O O O O O O O O Hf Hf Hf Hf O O O Gd O O O O O O O Gd O O Gd Gd O Gd Gd O O O Gd O O O Gd Gd O Gd Gd O Gd", "tags": "100111110011010010000000101011011001100100010100000110010011110011111001221221222221111112221121211121212221121212221122112211212111221212221111111111111111111111111111111111", "positions_angstrom": [[6.005, 5.754, 9.941], [6.033, 1.217, 6.496], [3.886, 8.082, 8.812], [0.4, 8.689, 12.045], [4.206, 5.464, 13.585], [3.335, 0.055, 14.438], [1.021, 1.854, 13.558], [0.109, 9.167, 10.502], [4.447, 2.524, 8.222], [1.002, 2.716, 5.459], [7.211, 4.816, 10.522], [0.726, 1.885, 16.264], [8.086, 0.843, 8.181], [1.745, 7.373, 9.991], [3.244, 1.565, 8.752], [6.092, 9.52, 8.028], [4.729, 5.697, 10.923], [9.304, 9.105, 8.23], [6.905, 5.936, 6.224], [1.547, 9.244, 6.063], [5.449, 5.414, 8.475], [9.769, 4.477, 8.691], [0.288, 3.91, 7.591], [2.596, 6.413, 6.186], [1.745, 1.762, 19.475], [10.462, 9.365, 5.783], [7.957, 9.134, 10.717], [6.982, 0.121, 7.198], [0.163, 7.059, 11.98], [8.447, 5.363, 14.565], [2.14, 1.703, 6.074], [5.761, 8.891, 19.083], [6.546, 8.384, 11.003], [4.805, 9.402, 8.999], [7.857, 9.764, 6.13], [9.052, 3.144, 9.191], [2.144, 5.444, 11.662], [8.753, 5.523, 8.001], [1.642, 5.239, 5.588], [7.41, 3.436, 11.377], [5.622, 3.816, 6.323], [9.032, 7.354, 6.167], [8.516, 5.862, 6.437], [1.271, 2.686, 14.971], [4.952, 2.414, 6.672], [8.33, 1.76, 9.49], [9.152, 8.893, 6.595], [4.192, 6.049, 6.166], [2.104, 0.169, 5.522], [2.278, 7.878, 5.481], [9.487, 4.816, 5.576], [2.892, 1.862, 10.328], [3.493, 7.803, 14.664], [5.515, 5.344, 6.839], [2.284, 7.912, 8.563], [5.289, 9.394, 10.565], [2.138, 6.531, 7.741], [2.01, 1.713, 7.71], [9.24, 9.614, 9.813], [3.048, 9.198, 15.383], [0.969, 6.188, 10.844], [9.351, 4.275, 15.338], [3.814, 0.082, 8.59], [1.738, 9.137, 7.666], [0.048, 5.238, 9.912], [2.857, 3.046, 15.153], [6.6, 7.242, 9.855], [4.303, 1.967, 12.794], [5.808, 2.235, 13.399], [0.465, 4.179, 6.001], [3.65, 2.209, 5.724], [6.885, 1.092, 13.254], [7.26, 10.105, 25.475], [2.013, 3.094, 25.492], [6.784, 0.42, 18.566], [2.013, 10.099, 25.48], [4.456, 6.591, 25.541], [6.672, 8.487, 20.809], [5.885, 3.094, 24.001], [9.7, 3.098, 25.538], [7.26, 3.102, 25.468], [0.64, 10.1, 24.008], [9.702, 6.601, 25.532], [5.552, 5.474, 16.13], [8.65, 2.773, 15.344], [3.191, 10.352, 21.173], [0.594, 3.06, 21.911], [2.366, 6.298, 18.973], [0.35, 4.951, 21.151], [2.012, 6.601, 25.491], [4.456, 3.089, 25.536], [0.642, 3.1, 24.017], [3.9, 5.19, 21.595], [1.519, 8.492, 19.437], [10.025, 4.849, 23.723], [4.942, 1.298, 21.439], [2.049, 8.347, 23.529], [5.226, 1.586, 19.523], [0.692, 10.064, 21.806], [3.298, 6.966, 20.756], [7.297, 8.348, 23.523], [2.122, 8.62, 21.372], [10.023, 8.35, 23.717], [3.352, 2.564, 21.373], [2.052, 4.852, 23.535], [8.555, 8.349, 25.105], [3.304, 1.342, 25.114], [8.922, 5.749, 18.583], [2.254, 4.658, 20.415], [7.298, 4.857, 23.519], [1.638, 1.379, 21.404], [4.456, 10.092, 25.539], [0.751, 6.752, 21.898], [9.702, 10.099, 25.531], [8.552, 1.349, 25.102], [7.296, 1.35, 23.517], [2.836, 4.525, 17.901], [7.097, 4.89, 18.619], [10.024, 1.352, 23.718], [4.769, 1.342, 23.717], [5.793, 10.018, 21.899], [4.744, 4.481, 20.024], [4.774, 4.845, 23.726], [3.304, 8.341, 25.114], [9.296, 7.435, 17.528], [4.269, 1.383, 15.85], [8.552, 4.849, 25.106], [9.43, 1.165, 16.864], [5.886, 10.095, 24.006], [6.846, 7.864, 15.435], [5.928, 3.026, 21.928], [9.305, 0.72, 10.26], [2.048, 1.354, 23.529], [4.772, 8.343, 23.723], [8.035, 9.814, 17.455], [7.262, 6.6, 25.485], [0.412, 5.885, 19.205], [0.643, 6.6, 24.014], [5.891, 6.595, 24.011], [3.308, 4.842, 25.119], [3.338, 3.026, 19.165], [9.175, 4.588, 16.943], [8.086, 7.225, 20.054], [2.016, 9.024, 12.294], [8.833, 8.571, 15.701], [7.012, 2.191, 10.335], [9.943, 9.461, 13.063], [5.558, 2.77, 14.927], [8.746, 3.06, 12.128], [5.944, 1.308, 16.919], [1.628, 9.291, 16.12], [8.075, 1.972, 18.179], [5.416, 7.84, 17.123], [3.358, 1.736, 17.531], [6.068, 7.749, 12.42], [3.461, 5.31, 15.789], [3.793, 4.027, 11.904], [10.465, 0.042, 18.151], [6.927, 4.714, 20.873], [6.931, 3.489, 16.884], [7.872, 9.986, 20.186], [5.706, 6.418, 21.797], [6.166, 3.601, 12.483], [9.074, 1.138, 13.287], [0.43, 4.132, 14.897], [3.404, 7.005, 17.431], [4.149, 9.683, 16.571], [2.549, 0.721, 12.414], [9.524, 8.896, 19.17], [9.054, 4.644, 20.44], [6.445, 6.135, 14.186], [2.069, 10.374, 18.024], [9.087, 0.149, 15.243], [3.667, 7.264, 12.434]]}, "structure_after_r2SCAN": {"cell_angstrom": [10.5, 10.5, 31.0], "elements": "Si O O Si O O O O O O O O O O Si O O O O Si O Si O Si O O O Si O O Si O Si Si O O O O O Si O O Si Si Si Si Si O O O O O O Si Si O O O Si Si Si Si O O O O O O Si Si O O O O Hf O O Hf Hf O O Hf O O O O O Hf Hf O O Hf Hf O O Hf O O O O O Hf O O O Hf Hf Hf O O Hf O O O Hf O O O O O O O O Hf O Hf Hf Hf Hf O O O O O O O O Hf Hf Hf Hf O O O Gd O O O O O O O Gd O O Gd Gd O Gd Gd O O O Gd O O O Gd Gd O Gd Gd O Gd", "tags": "100111110011010010000000101011011001100100010100000110010011110011111001221221222221111112221121211121212221121212221122112211212111221212221111111111111111111111111111111111", "positions_angstrom": [[6.023, 5.771, 9.921], [6.033, 1.217, 6.496], [3.886, 8.082, 8.812], [0.35, 8.59, 12.052], [4.164, 5.356, 13.423], [3.325, -0.096, 14.284], [0.998, 1.758, 13.389], [0.09, 9.183, 10.536], [4.447, 2.524, 8.222], [1.002, 2.716, 5.459], [7.242, 4.857, 10.506], [0.764, 1.764, 16.084], [8.086, 0.843, 8.181], [1.716, 7.376, 9.978], [3.244, 1.565, 8.752], [6.092, 9.52, 8.028], [4.739, 5.64, 10.868], [9.304, 9.105, 8.23], [6.905, 5.936, 6.224], [1.547, 9.244, 6.063], [5.449, 5.414, 8.475], [9.769, 4.477, 8.691], [0.288, 3.91, 7.591], [2.596, 6.413, 6.186], [1.583, 1.753, 19.11], [10.462, 9.365, 5.783], [7.946, 9.153, 10.698], [6.982, 0.121, 7.198], [0.075, 6.98, 11.917], [8.516, 5.292, 14.348], [2.14, 1.703, 6.074], [5.798, 8.789, 18.848], [6.539, 8.402, 10.977], [4.805, 9.402, 8.999], [7.857, 9.764, 6.13], [9.054, 3.14, 9.154], [2.13, 5.419, 11.596], [8.753, 5.523, 8.001], [1.642, 5.239, 5.588], [7.422, 3.452, 11.324], [5.622, 3.816, 6.323], [9.032, 7.354, 6.167], [8.516, 5.862, 6.437], [1.3, 2.582, 14.801], [4.952, 2.414, 6.672], [8.33, 1.77, 9.478], [9.152, 8.893, 6.595], [4.192, 6.049, 6.166], [2.104, 0.169, 5.522], [2.278, 7.878, 5.481], [9.487, 4.816, 5.576], [2.867, 1.904, 10.292], [3.472, 7.663, 14.537], [5.515, 5.344, 6.839], [2.284, 7.912, 8.563], [5.278, 9.416, 10.56], [2.138, 6.531, 7.741], [2.01, 1.713, 7.71], [9.236, 9.621, 9.808], [3.002, 9.059, 15.235], [0.949, 6.162, 10.812], [9.377, 4.163, 15.103], [3.814, 0.082, 8.59], [1.738, 9.137, 7.666], [0.04, 5.219, 9.89], [2.887, 2.916, 14.912], [6.581, 7.275, 9.807], [4.333, 1.828, 12.633], [5.817, 2.12, 13.242], [0.465, 4.179, 6.001], [3.65, 2.209, 5.724], [6.893, 0.987, 13.051], [7.136, 10.014, 25.087], [1.888, 3.003, 25.105], [6.848, 0.232, 18.369], [1.888, 10.008, 25.092], [4.331, 6.5, 25.154], [6.666, 8.365, 20.598], [5.76, 3.003, 23.613], [9.575, 3.007, 25.151], [7.135, 3.011, 25.081], [0.515, 10.009, 23.621], [9.577, 6.51, 25.144], [5.509, 5.373, 15.903], [8.673, 2.667, 15.06], [3.071, 10.29, 20.66], [0.483, 2.957, 21.548], [2.269, 6.262, 18.735], [0.238, 4.87, 20.835], [1.888, 6.51, 25.103], [4.331, 2.998, 25.148], [0.517, 3.01, 23.63], [3.831, 5.0, 21.255], [1.526, 8.303, 19.14], [9.9, 4.758, 23.335], [4.817, 1.202, 21.066], [1.924, 8.256, 23.141], [5.415, 1.431, 19.268], [0.633, 9.954, 21.433], [3.199, 6.84, 20.538], [7.172, 8.258, 23.136], [2.097, 8.519, 21.06], [9.898, 8.259, 23.329], [3.222, 2.471, 20.958], [1.927, 4.761, 23.148], [8.43, 8.258, 24.718], [3.18, 1.251, 24.726], [8.869, 5.608, 18.273], [2.136, 4.598, 20.128], [7.174, 4.766, 23.132], [1.508, 1.302, 21.018], [4.331, 10.001, 25.151], [0.608, 6.688, 21.546], [9.577, 10.008, 25.144], [8.427, 1.258, 24.715], [7.171, 1.259, 23.129], [2.529, 4.479, 17.586], [7.02, 4.819, 18.269], [9.899, 1.262, 23.331], [4.644, 1.252, 23.33], [5.647, 9.924, 21.546], [4.586, 4.421, 19.584], [4.649, 4.754, 23.338], [3.18, 8.25, 24.727], [9.229, 7.267, 17.249], [4.317, 1.193, 15.677], [8.427, 4.758, 24.718], [9.51, 1.008, 16.752], [5.761, 10.004, 23.618], [6.856, 7.768, 15.208], [5.676, 3.031, 21.575], [9.301, 0.728, 10.258], [1.924, 1.263, 23.141], [4.647, 8.252, 23.336], [8.17, 9.682, 17.288], [7.137, 6.51, 25.097], [0.302, 5.857, 18.961], [0.518, 6.509, 23.626], [5.766, 6.504, 23.624], [3.183, 4.752, 24.731], [3.118, 3.049, 18.806], [9.184, 4.401, 16.718], [7.976, 7.026, 19.804], [1.958, 8.898, 12.287], [8.903, 8.46, 15.396], [6.993, 2.225, 10.269], [9.868, 9.27, 13.099], [5.571, 2.604, 14.781], [8.774, 3.074, 12.027], [5.995, 0.99, 16.671], [1.57, 9.136, 15.944], [8.101, 1.83, 17.96], [5.475, 7.64, 16.934], [3.46, 1.696, 17.331], [6.054, 7.711, 12.347], [3.379, 5.259, 15.561], [3.739, 3.913, 11.787], [10.531, -0.098, 18.024], [6.849, 4.65, 20.511], [6.942, 3.276, 16.652], [7.902, 9.803, 20.014], [5.596, 6.325, 21.463], [6.166, 3.547, 12.414], [9.083, 1.095, 13.178], [0.475, 4.034, 14.716], [3.41, 6.898, 17.258], [4.083, 9.556, 16.426], [2.524, 0.612, 12.294], [9.552, 8.688, 18.961], [8.985, 4.474, 20.092], [6.467, 6.004, 13.992], [2.148, 10.244, 17.884], [9.091, 0.099, 15.112], [3.668, 7.197, 12.308]]}, "run_times": ["melt and quench of 2 cells with the learned potential PET-MAD, 64 runs (174 atoms): 2,160 to 6,438 s each on 4 vCPUs (AMD EPYC, Intel Xeon).", "r²SCAN relaxation in VASP, 128 runs (174 atoms): 1,332 to 7,507 s each on 16 vCPUs (AMD EPYC, Intel Xeon).", "HSE06 single point in VASP, 4 runs (174 atoms): 1,498 to 1,744 s each on 16 vCPUs (AMD EPYC)."]}